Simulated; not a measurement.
{"formula": "Bi2TeSe2", "space_group": "R-3m", "property": "point defect", "of": {"defect": "Se vacancy"}, "method": {"name": "r²SCAN+rVV10 supercell at one k-point, searched from several starting structures in PBEsol, corrected for its size, and set against HSE06's band edges", "program": "VASP 6.6.1, with our DFT code for the band edges and the permittivity, and pydefect 0.10.1 for the correction", "known_error": "Seven anion vacancies' levels were 0.6 eV from measured ones on average; formation energies were 0.5 eV off for Schottky and Frenkel pairs, nearly all in halides, and a like calculation of neutral oxygen vacancies was 0.8 eV off."}, "notes": ["Charges from +2 to 0 were calculated, in a supercell of 50 atoms whose images lie 11.2 Å apart. There, at one mean-value k-point, away from Γ, VASP relaxed seven defect structures with PBEsol, and then, with r²SCAN+rVV10, the best at each charge that the defect held. A relaxation stops, often at its first step in the second functional, once it is predicted to gain under 4 meV more in the first or 8 meV in the second, and that gain is counted. One that runs out of steps may have up to 50 meV left. The size correction (after Kumagai and Oba) uses a static permittivity of 16 to 104 by axis.", "The remaining notes are on the crystal's structure and ground state.", "The ground state's two gaps alone don't show whether spin–orbit coupling has inverted the bands.", "Without spin–orbit coupling, the gap in r²SCAN+rVV10 of a compound of Pb, Bi or Po can be far wider than the real one, as it is in PbTe and Bi₂Te₃.", "With spin–orbit coupling a gap in r²SCAN+rVV10 is usually too narrow, unless the bands are inverted, so it needn't be nearer the real one than the gap without."], "caution": "Some of these results are doubtful; see the notes after them.", "values": {"host_band_gap_eV": 1.19, "stable_charges": null, "transition_levels": [{"charges": "+2/0", "above_valence_band_eV": 0.81, "below_conduction_band_eV": 0.38}], "formation_energy_with_fermi_level_at_valence_band_top_eV": {"+2": -0.52, "+1": 0.4, "0": 1.11}, "formation_energy_with_fermi_level_in_mid_gap_eV": 0.68, "growth_for_these_energies": {"favours_the_defect": "most", "chemical_potentials_from_elements_at_0_K_eV": {"Se": -0.73}, "in_equilibrium_with": ["the phases into which the crystal would decompose, in its place", "elemental Bi", "solid Bi₂Te₂Se from the Materials Project"]}, "opposite_growth": {"chemical_potentials_from_elements_at_0_K_eV": {"Se": -0.24}, "in_equilibrium_with": ["the phases into which the crystal would decompose, in its place", "elemental Te", "solid Bi₂Se₃ from the Materials Project"], "adds_to_formation_energy_eV": 0.49}, "capture_of_a_carrier": {"charge_before": 0, "captures": "hole", "zero_phonon_line_eV": 0.72, "relaxation_energy_eV": 0.3, "mean_phonon_energy_meV": 9, "huang_rhys_factor": 33.1, "classical_barrier_to_nonradiative_capture_eV": 0.14, "emission_peak_if_radiative_eV": 0.41, "emission_width_at_300_K_eV": 0.3}}, "structure": {"cell": {"a": 4.236, "c": 29.873}, "sites": [["Bi", "6c", 0, 0, 0.4043], ["Te", "3a", 0, 0, 0], ["Se", "6c", 0, 0, 0.2122]], "relaxed_in": "r²SCAN+rVV10", "starting_structure": "a calculated one from the Materials Project"}, "ground_state": {"method": "r²SCAN+rVV10", "program": "our DFT code", "energy_above_hull_meV_per_atom": 41, "magnetic_order": "none"}, "notes_on_the_results": {"notes": ["Aligned by the mean electrostatic potential, HSE06's valence-band top lies 0.18 eV below r²SCAN+rVV10's, and its conduction-band bottom 0.03 eV above r²SCAN+rVV10's, whose gap is 0.98 eV with the supercell's settings. These values leave out spin–orbit coupling, which narrows the ground state's gap by 0.92 eV. Unless it is said below, a deep level stays put while those edges move, so its depth changes by that edge's shift.", "The level (+2/0) takes more than one electron at once, but there the charge +1 lies 0.10 eV higher, so near that a negative U isn't shown.", "At a charge of +2, its 3 nearest Bi (at first 2.87 Å away) move about 0.2 Å outwards. At a charge of 0, its 3 nearest Bi (at first 2.87 Å away) move about 0.15 Å inwards.", "These energies put the crystal 41 meV per atom above its competing phases of other formulas, so it is taken as level with them, which narrows the chemical potentials' range or fixes them.", "At a charge of 0 the defect can capture a hole from the valence-band top, which frees 0.72 eV. The atoms then move, by 5.9 amu^½ Å in mass-weighted distance, and give 0.30 eV to phonons, so the emission peaks at 0.41 eV. Of that relaxation, 0.06 eV is the correction for the cell's size, mostly for the ions' polarisation beyond it. The motion and its forces are only those within the cell. By the forces that set off that motion, the phonons' mean energy is 9 meV, and so the Huang–Rhys factor is 33. That makes the band 0.12 eV wide at half its height in the cold, and 0.30 eV at 300 K. The two states' parabolas cross 0.14 eV up, which is the classical barrier to capture without light. Any error in HSE06's gap passes into these energies. This capture is at the level (+1/0), 0.72 eV above the valence-band top and 0.48 eV below the conduction-band bottom. That isn't among the levels above, since the state at a charge of +1 misses being stable by 0.10 eV where it comes nearest. In that state, with one unpaired electron and 45% of the atoms' spin on three Bi, its 3 nearest Bi (at first 2.87 Å away) move about 0.05 Å outwards. Stiff modes rule the phonons' mean energy, so the Huang–Rhys factor is a lower bound. In our tests in GaN, this method's emission peaks were 0.15 to 0.9 eV too low.", "No run was made at a negative charge, since the search stops where PBEsol shows no level of the defect's own for more electrons, so such a state isn't ruled out.", "A separate search, for the crystal's doping limits, found this defect lower, with a formation energy at the valence-band top of 3.18 eV at a charge of −2 and 3.75 eV at −3. So which charges are stable isn't settled, nor is any level or energy that this undercuts.", "These numbers aren't settled, and are only for information. The charges that came out stable are +2 and 0.", "With the Fermi level less than 0.26 eV above the valence-band top its energy is below zero, so it would form until it had pushed the Fermi level back.", "The remaining notes are on the crystal's structure and ground state.", "Another structure of this formula, one from the Materials Project in space group R3m, lies 40 meV per atom below the crystal."]}, "run_times": {"this_property": ["Our DFT code, r²SCAN single point, 2 runs (5 atoms): 6 s (81 k-points) and 6 s (338 k-points) on 4 vCPUs (Intel Xeon).", "Our DFT code, r²SCAN single point with band energies, 4 runs (5 atoms): from 5 s (121 k-points, bands at 4 k-points) to 8 s (81 k-points, bands at 59 k-points) on 4 vCPUs, summing to 26 s.", "Our DFT code, HSE06 single point with band energies (5 atoms, 100 k-points, bands at 7 k-points): 65 s on 16 vCPUs (AMD EPYC).", "Our DFT code, r²SCAN DFPT Γ-point phonons, permittivity and Born charges with their ground state (5 atoms, 200 k-points, 1,350-point k-mesh for the density and further k-points of its own for the field's response): 44 s on 16 vCPUs (AMD EPYC).", "pydefect, finite-size charge corrections, 8 runs: 2 to 3 s each on 4 vCPUs (AMD EPYC), summing to 20 s.", "Its runs, timed or not, include those on the perfect crystal, and any on an element, but not those behind its hull of competing phases."]}}